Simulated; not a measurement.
{"series": "Ions by the loss of X from RuCl2X2, in the gas", "what_changes": "the ligand X", "about": "These values are gathered from the members' own records, and the series may have further members that aren't given here. A pair of members is compared in the methods that have both. The methods disagree on it if two put it in opposite orders, each by more than any stated margin, and it's otherwise too close to tell if one is within that margin. Signs are counted likewise. A percentage is null where the mean size is within the margin. Agreement between methods doesn't show that they're right.", "quantities": [{"quantity": "the threshold at 0 K of dissociative attachment, with the electron on what is lost, in eV", "methods_and_checks": ["A threshold is the least energy that an electron has to bring for the parts at rest, with no barrier or resonance calculated, and a negative one means that the step gives out energy. Single points in PySCF, in a triple-zeta basis with diffuse functions (quadruple zeta for CCSD(T)), on ωB97X-D3(BJ) structures, with a shared spin–orbit shift and, unless the value is vertical, zero-point energy. A member may never have been made. Each ion has the lowest form that any start reached. Other isomers weren't searched for, and may lie lower. Thresholds of attachment aren't checked against measurements."], "members": [{"member": "e⁻ + RuH2Cl2 → RuHCl2 + H⁻ (X = H)", "ωB97M-V": 1.61, "PBE0-D3(BJ)": 1.76, "r²SCAN-D4": 1.86, "B2GP-PLYP-D3(BJ)": 1.92, "CCSD(T)": 1.73}, {"member": "e⁻ + RuF2Cl2 → RuFCl2 + F⁻ (X = F)", "note": "The methods disagree on the spin of RuF2Cl2: the quintet is lower in PBE0-D3(BJ), r²SCAN-D4 and B2GP-PLYP-D3(BJ), by up to 0.23 eV. The relaxed RuF2Cl2 is taken as the triplet in every method. The singlet of RuF2Cl2 lies too close to its triplet to be sure of its spin. Its own record has more doubts.", "ωB97M-V": -0.26, "PBE0-D3(BJ)": -0.13, "r²SCAN-D4": 0.11, "B2GP-PLYP-D3(BJ)": -0.16, "CCSD(T)": -0.24}, {"member": "e⁻ + RuCl2Br2 → RuCl2Br + Br⁻ (X = Br)", "ωB97M-V": -1.43, "PBE0-D3(BJ)": -1.29, "r²SCAN-D4": -1.18, "B2GP-PLYP-D3(BJ)": -0.98, "CCSD(T)": -1.34}], "agreement": {"margin": 0.05, "all methods": {"on_each_member's_sign": {"agree": 2, "disagree": 1}, "on_each_pair's_order": {"agree": 3, "disagree": 0}}, "PBE0-D3(BJ) against ωB97M-V": {"on_each_member's_sign": {"agree": 3, "disagree": 0}, "on_each_pair's_order": {"agree": 3, "disagree": 0}, "mean_difference": 0.14, "mean_absolute_difference_as_percent_of_the_mean_size": 12.7, "mean_absolute_difference_in_changes_between_members_as_percent_of_their_mean_size": 0.7}, "r²SCAN-D4 against ωB97M-V": {"on_each_member's_sign": {"agree": 2, "disagree": 1}, "on_each_pair's_order": {"agree": 3, "disagree": 0}, "mean_difference": 0.29, "mean_absolute_difference_as_percent_of_the_mean_size": 26.4, "mean_absolute_difference_in_changes_between_members_as_percent_of_their_mean_size": 3.9}, "B2GP-PLYP-D3(BJ) against ωB97M-V": {"on_each_member's_sign": {"agree": 3, "disagree": 0}, "on_each_pair's_order": {"agree": 3, "disagree": 0}, "mean_difference": 0.287, "mean_absolute_difference_as_percent_of_the_mean_size": 26.1, "mean_absolute_difference_in_changes_between_members_as_percent_of_their_mean_size": 11.5}, "CCSD(T) against ωB97M-V": {"on_each_member's_sign": {"agree": 3, "disagree": 0}, "on_each_pair's_order": {"agree": 3, "disagree": 0}, "mean_difference": 0.0767, "mean_absolute_difference_as_percent_of_the_mean_size": 7.0, "mean_absolute_difference_in_changes_between_members_as_percent_of_their_mean_size": 3.3}}}, {"quantity": "the threshold at 0 K of dissociative ionisation, in eV", "methods_and_checks": ["A threshold is the least energy that an electron has to bring for the parts at rest, with no barrier or resonance calculated, and a negative one means that the step gives out energy. Single points in PySCF, in a triple-zeta basis with diffuse functions (quadruple zeta for CCSD(T)), on ωB97X-D3(BJ) structures, with a shared spin–orbit shift and, unless the value is vertical, zero-point energy. A member may never have been made. Each ion has the lowest form that any start reached. Other isomers weren't searched for, and may lie lower. The check that follows covers only the members that are marked as within it. On 16 measured thresholds of dissociative ionisation (of halomethanes, three hydrides and three carbonyls), ωB97M-V is off by a mean of 0.25 eV (2.1%), which passes the limit of 3% that was set beforehand, as do its trends."], "members": [{"member": "e⁻ + RuH2Cl2 → RuHCl2⁺ + H + 2 e⁻ (X = H)", "ωB97M-V": 12.14, "PBE0-D3(BJ)": 11.99, "r²SCAN-D4": 11.99, "B2GP-PLYP-D3(BJ)": 11.97, "CCSD(T)": 12.17}, {"member": "e⁻ + RuF2Cl2 → RuFCl2⁺ + F + 2 e⁻ (X = F)", "note": "The methods disagree on the spin of RuF2Cl2: the quintet is lower in PBE0-D3(BJ), r²SCAN-D4 and B2GP-PLYP-D3(BJ), by up to 0.23 eV. The relaxed RuF2Cl2 is taken as the triplet in every method. The singlet of RuF2Cl2 lies too close to its triplet to be sure of its spin. Its own record has more doubts.", "ωB97M-V": 13.1, "PBE0-D3(BJ)": 12.91, "r²SCAN-D4": 12.98, "B2GP-PLYP-D3(BJ)": 12.82, "CCSD(T)": 12.97}, {"member": "e⁻ + RuCl2Br2 → RuCl2Br⁺ + Br + 2 e⁻ (X = Br)", "note": "The quintet of RuCl2Br⁺ lies too close to its triplet to be sure of its spin.", "ωB97M-V": 11.39, "PBE0-D3(BJ)": 11.32, "r²SCAN-D4": 11.26, "B2GP-PLYP-D3(BJ)": 11.39, "CCSD(T)": 11.3}], "agreement": {"margin": 0.05, "all methods": {"on_each_member's_sign": {"agree": 3, "disagree": 0}, "on_each_pair's_order": {"agree": 3, "disagree": 0}}, "PBE0-D3(BJ) against ωB97M-V": {"on_each_member's_sign": {"agree": 3, "disagree": 0}, "on_each_pair's_order": {"agree": 3, "disagree": 0}, "mean_difference": -0.137, "mean_absolute_difference_as_percent_of_the_mean_size": 1.1, "mean_absolute_difference_in_changes_between_members_as_percent_of_their_mean_size": 7.0}, "r²SCAN-D4 against ωB97M-V": {"on_each_member's_sign": {"agree": 3, "disagree": 0}, "on_each_pair's_order": {"agree": 3, "disagree": 0}, "mean_difference": -0.133, "mean_absolute_difference_as_percent_of_the_mean_size": 1.1, "mean_absolute_difference_in_changes_between_members_as_percent_of_their_mean_size": 1.8}, "B2GP-PLYP-D3(BJ) against ωB97M-V": {"on_each_member's_sign": {"agree": 3, "disagree": 0}, "on_each_pair's_order": {"agree": 3, "disagree": 0}, "mean_difference": -0.15, "mean_absolute_difference_as_percent_of_the_mean_size": 1.2, "mean_absolute_difference_in_changes_between_members_as_percent_of_their_mean_size": 16.4}, "CCSD(T) against ωB97M-V": {"on_each_member's_sign": {"agree": 3, "disagree": 0}, "on_each_pair's_order": {"agree": 3, "disagree": 0}, "mean_difference": -0.0633, "mean_absolute_difference_as_percent_of_the_mean_size": 0.7, "mean_absolute_difference_in_changes_between_members_as_percent_of_their_mean_size": 9.4}}}, {"quantity": "the threshold at 0 K of dissociative attachment, with the electron on what remains, in eV", "methods_and_checks": ["A threshold is the least energy that an electron has to bring for the parts at rest, with no barrier or resonance calculated, and a negative one means that the step gives out energy. Single points in PySCF, in a triple-zeta basis with diffuse functions (quadruple zeta for CCSD(T)), on ωB97X-D3(BJ) structures, with a shared spin–orbit shift and, unless the value is vertical, zero-point energy. A member may never have been made. Each ion has the lowest form that any start reached. Other isomers weren't searched for, and may lie lower. Thresholds of attachment aren't checked against measurements."], "members": [{"member": "e⁻ + RuH2Cl2 → RuHCl2⁻ + H (X = H)", "ωB97M-V": -0.33, "PBE0-D3(BJ)": -0.08, "r²SCAN-D4": 0.21, "B2GP-PLYP-D3(BJ)": -0.1, "CCSD(T)": -0.08}, {"member": "e⁻ + RuF2Cl2 → RuFCl2⁻ + F (X = F)", "note": "The methods disagree on the spin of RuF2Cl2: the quintet is lower in PBE0-D3(BJ), r²SCAN-D4 and B2GP-PLYP-D3(BJ), by up to 0.23 eV. The relaxed RuF2Cl2 is taken as the triplet in every method. CCSD(T) is unsure, since its triples move it by 0.72 eV for this value. Its own record has more doubts.", "ωB97M-V": -0.5, "PBE0-D3(BJ)": -0.25, "r²SCAN-D4": 0.27, "B2GP-PLYP-D3(BJ)": -0.32, "CCSD(T)": -0.49}, {"member": "e⁻ + RuCl2Br2 → RuCl2Br⁻ + Br (X = Br)", "note": "CCSD(T) is unsure, since its triples move it by 0.86 eV for this value.", "ωB97M-V": -2.05, "PBE0-D3(BJ)": -1.6, "r²SCAN-D4": -1.22, "B2GP-PLYP-D3(BJ)": -1.37, "CCSD(T)": -1.87}], "agreement": {"margin": 0.05, "all methods": {"on_each_member's_sign": {"agree": 1, "disagree": 2}, "on_each_pair's_order": {"agree": 2, "disagree": 1}}, "PBE0-D3(BJ) against ωB97M-V": {"on_each_member's_sign": {"agree": 3, "disagree": 0}, "on_each_pair's_order": {"agree": 3, "disagree": 0}, "mean_difference": 0.317, "mean_absolute_difference_as_percent_of_the_mean_size": 33.0, "mean_absolute_difference_in_changes_between_members_as_percent_of_their_mean_size": 11.6}, "r²SCAN-D4 against ωB97M-V": {"on_each_member's_sign": {"agree": 1, "disagree": 2}, "on_each_pair's_order": {"agree": 2, "disagree": 1}, "mean_difference": 0.713, "mean_absolute_difference_as_percent_of_the_mean_size": 74.3, "mean_absolute_difference_in_changes_between_members_as_percent_of_their_mean_size": 16.9}, "B2GP-PLYP-D3(BJ) against ωB97M-V": {"on_each_member's_sign": {"agree": 3, "disagree": 0}, "on_each_pair's_order": {"agree": 3, "disagree": 0}, "mean_difference": 0.363, "mean_absolute_difference_as_percent_of_the_mean_size": 37.8, "mean_absolute_difference_in_changes_between_members_as_percent_of_their_mean_size": 29.1}, "CCSD(T) against ωB97M-V": {"on_each_member's_sign": {"agree": 3, "disagree": 0}, "on_each_pair's_order": {"agree": 3, "disagree": 0}, "mean_difference": 0.147, "mean_absolute_difference_as_percent_of_the_mean_size": 15.3, "mean_absolute_difference_in_changes_between_members_as_percent_of_their_mean_size": 14.0}}}]}